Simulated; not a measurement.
{"property": "core-level binding energies and their shifts (XPS)", "surface": "hydroxylated monoclinic HfO₂(001), with 7.6 bridging OH per nm²", "species": "Hf(NMe2)4 (tetrakis(dimethylamido)hafnium), adsorbed whole. Its Hf is bonded to 2 O of the surface; 2 of its N are each bonded to 1 Hf of the surface.", "structure_from": "r²SCAN+rVV10 in our DFT code relaxed it, after a search with a learned potential. It's the lowest structure found in which the adsorbate stays whole, but the search also met a lower product of a reaction. In that functional it lies at -2.41 eV from the clean slab and the free adsorbate.", "series": ["Core levels after adsorption of compounds of Hf on hydroxylated monoclinic HfO₂(001), with 7.6 bridging OH per nm², changing the ligands", "Core levels after adsorption of the compounds M(NMe2)4 on hydroxylated monoclinic HfO₂(001), with 7.6 bridging OH per nm², changing the central atom M", "Core levels after adsorption of Hf(NMe2)4 on hydroxylated HfO₂, changing its form and face", "Core levels after adsorption of Hf(NMe2)4 on monoclinic HfO₂(001), changing how the surface is ended"], "slab": "The slab was cut from the bulk crystal, with 4 trilayers, of which the lowest is held. Water was split on it, at places that were sought with the learned potential PET-MAD and ranked in r²SCAN+rVV10. Its back has the same ending, which is held too. Here its cell has 40 H, 72 O, 33 Hf, 8 C and 4 N in all, on 1.06 nm², which makes 0.95 of the added species per nm².", "definition": "A binding energy is the energy that takes one electron out of that atom's core shell, with the other electrons relaxed and the nuclei held, as in the main line of an X-ray photoelectron spectrum (XPS). It counts from the clean face's vacuum level, with the substrate's own lines held where they are on the clean face, as spectra are aligned in practice. A measured spectrum counts from the sample's Fermi level, and so lies several eV lower, so it's the distances between the lines here, the substrate's included, that compare with one. A shift is this line less the other, so that a positive one is a higher binding energy. Its initial-state part is the change in the depth of the shell's Kohn–Sham level without a hole, and its final-state part is the rest, which is negative where the hole is better screened. Satellites, multiplets and vibrations are left out.", "method": "Plane-wave PAW DFT in VASP 6.6.1, in r²SCAN, HSE06 and PBEsol, all on that one structure, with a cutoff of 450 eV, real-space projectors, Gaussian smearing of 0.05 eV, the Γ point, and the Coulomb kernel cut off across the vacuum. The PAW files are H, O, Hf_sv_GW, C and N_GW. Each energy is the difference of two self-consistent total energies, with and without the hole (ΔSCF). The hole is spherical and has no spin, and the rest of the core is frozen. The runs have no spin. The electron leaves the slab. Our own classical correction turns the thin slab, with a hole in every cell, into a thick solid with one hole. It treats the hole as a charge in a layered dielectric (after Komsa and Pasquarello, Phys. Rev. Lett. 110, 095505, 2013), whose permittivity is the slab's own answer to a field in r²SCAN. With a hole the bands' fillings are held, with few or no empty bands, so VASP's warnings of too few bands and of their order are expected. The energy is minimised until a step gains under 3 meV, or for at most 16 steps (twice, if those still gain over 30), in PBEsol from the ground state's orbitals, and then in each other functional from the last one's. That aims at the state which grows out of the ground state, though where the hole pulls an empty level down, electrons can drift into it. Charges are Bader's, from critic2, and count the hole's own. They're only a rough guide to a shift, since a hole makes its atom's basin swell, and the border between two atoms of one element moves easily. So a species' gain of Bader electrons overstates what the hole draws from the slab, most of all where its atom is bonded to the surface. A bond here is a distance within about 0.4 Å of the sum of two covalent radii.", "scale": "The calculation gives only differences, so each functional is made to match one measured line of each element, which no shift depends on: Hf 4f7/2 at 14.2 eV from the Fermi level in hafnium (as given by the X-Ray Data Booklet), with HSE06 made to match r²SCAN on HfCl4 gas instead; N 1s at 405.52 eV in NH3 gas (as given by Jana and Herbert, 2023); C 1s at 290.84 eV in CH4 gas (as given by Wang and Chong, 2025); O 1s at 539.9 eV in H2O gas (as given by Ozaki et al., 2016). ", "known_errors": "Our lab check was on OH, water and small molecules on oxides, half of them on TiO₂. r²SCAN missed 14 measured shifts between two lines of one element in one sample by 0.30 eV on average, or 11% of their mean size (HSE06 by 0.31 eV and PBEsol by 0.29 eV), and by 1.1 at most, and had the right sign in 14 of the 14 of 0.2 eV or more. It missed 4 distances between lines of unlike elements by 0.34 eV on average, or 0.16% (HSE06 by 0.26 eV and PBEsol by 0.53 eV), and by 0.5 at most. That met our own marks. It had no case like this one, with such a species on this sort of substrate, so these values' errors may be larger. A transition metal's own line in a compound is less sure: r²SCAN missed 6 measured shifts of Ti, Cr, Fe and Co between gases by 0.45 eV on average, or 18% (HSE06 by 0.30 eV). The scale of Hf is set in a metallic crystal, and carries over to other materials less well. On such scales r²SCAN's binding energies of gases were off from measurements by -0.1 to +0.1 eV for Sn, -1.2 to -0.3 eV for Ti, -1.1 to -0.3 eV for Cr, +0.3 to +0.4 eV for Fe and +0.2 to +0.9 eV for Co (at most 0.3%), and no other element was tested. A distance between such a line and another element's has that error too, and shifts between like compounds should be surer. On the molecules by which we chose the PAW files, r²SCAN's shifts differed on average from those of all-electron PySCF, whose whole core relaxes, by 0.04 eV for Hf (2%; 3 molecules; 0.25 eV in the final-state part alone), 0.04 eV for N (1%; 8 molecules; 0.02 eV in the final-state part alone), 0.05 eV for C (1%; 10 molecules; 0.03 eV in the final-state part alone) and 0.03 eV for O (2%; 8 molecules; 0.05 eV in the final-state part alone). In tests on a few insulators and semiconductors, a line moved by 0.03 eV on average and 0.16 at most with the holes twice as far apart, at the same coverage (21 holes, in PBEsol); by 0.03 eV on average and 0.10 at most with a thicker slab (9 holes, in PBEsol); by 0.01 eV on average and 0.08 at most with a finer k-mesh (15 holes, in PBEsol); by 0.03 eV on average and 0.13 at most with a cutoff of 600 eV and exact projectors (9 holes, in r²SCAN). Between our thin slabs of one compound, the distance of the substrate's own lines from each other varies by up to about 0.4 eV (0.7 in SrTiO₃). No shift of a surface species from a free molecule was checked against measurements, and such a one also has the error of the face's vacuum level. The lines are for this coverage, and include the field of the species in the other cells. In three PBEsol tests outside metals, a quarter of the coverage moved a line by 0.14 to 0.37 eV, or 14 to 27% of the species' change to the vacuum level. A line also depends on its structure: bonds 0.02 Å shorter moved one molecule's Hf 4f by 0.22 eV.", "substrate": {"about": "Its own lines are of a hole on one atom near the clean slab's middle, which is only 5 Å under its outermost atoms, moved by their initial-state shifts to the mean of that element's atoms there.", "binding_energy_eV": {"Hf 4f7/2": {"r²SCAN": 21.39, "HSE06": 21.39, "PBEsol": 21.0}, "O 1s": {"r²SCAN": 535.3, "HSE06": 535.31, "PBEsol": 535.4}}, "standard_deviation_of_those_atoms'_levels_in_r²SCAN_eV": {"Hf": 0.03, "O": 0.16}, "electronic_permittivity_in_the_slab's_middle_in_r²SCAN": 4.3, "change_of_the_vacuum_level_from_the_clean_face's_in_r²SCAN_eV": -0.58}, "lines": [{"line": "Hf 4f7/2", "atom": "Hf1", "which_is": "Hf in Hf(NMe2)4, bonded to 4 N, and to 2 O of the surface", "atoms_like_it_with_itself": 1, "bond_lengths_ang": {"N": [2.04, 2.06, 2.29, 2.35], "surface O": [2.17, 2.38]}, "height_over_the_clean_face's_outermost_heavy_atom_ang": 1.7, "binding_energy_eV": {"r²SCAN": 20.84, "HSE06": 20.85, "PBEsol": 20.5}, "shifts": [{"from": "the substrate's own line", "eV": {"r²SCAN": -0.56, "HSE06": -0.54, "PBEsol": -0.5}, "initial-state_part_in_r²SCAN_eV": -0.54, "final-state_part_in_r²SCAN_eV": -0.02}, {"from": "free Hf(NMe2)4's Hf bonded to 4 N", "eV": {"r²SCAN": 0.64, "HSE06": 0.66, "PBEsol": 0.58}, "initial-state_part_in_r²SCAN_eV": 1.58, "final-state_part_in_r²SCAN_eV": -0.94}], "in_r²SCAN": {"bader_charge_without_and_with_the_hole_e": [2.47, 2.48], "species'_gain_of_bader_electrons_with_the_hole": 0.25, "correction_for_the_hole's_images_already_included_eV": 3.59}}, {"line": "N 1s", "atom": "N2", "which_is": "N in Hf(NMe2)4, bonded to 2 C and Hf, and to Hf of the surface", "atoms_like_it_with_itself": 2, "bond_lengths_ang": {"C": [1.47, 1.48], "Hf": [2.35], "surface Hf": [2.51]}, "height_over_the_clean_face's_outermost_heavy_atom_ang": 1.2, "binding_energy_eV": {"r²SCAN": 402.65, "HSE06": 402.73, "PBEsol": 402.8}, "shifts": [{"from": "free Hf(NMe2)4's N bonded to 2 C and Hf", "eV": {"r²SCAN": -0.31, "HSE06": -0.27, "PBEsol": -0.33}, "initial-state_part_in_r²SCAN_eV": 0.84, "final-state_part_in_r²SCAN_eV": -1.15}], "in_r²SCAN": {"bader_charge_without_and_with_the_hole_e": [-1.25, -1.19], "species'_gain_of_bader_electrons_with_the_hole": 0.2, "range_of_the_like_atoms'_initial-state_shifts_from_this_one_eV": [0.0, 0.11], "correction_for_the_hole's_images_already_included_eV": 3.48}}, {"line": "C 1s", "atom": "C3", "which_is": "C in Hf(NMe2)4, bonded to 3 H and N", "atoms_like_it_with_itself": 8, "bond_lengths_ang": {"H": [1.09, 1.1, 1.1], "N": [1.45]}, "height_over_the_clean_face's_outermost_heavy_atom_ang": 3.1, "binding_energy_eV": {"r²SCAN": 290.36, "HSE06": 290.41, "PBEsol": 290.33}, "shifts": [{"from": "free Hf(NMe2)4's C bonded to 3 H and N (the mean of 8 such atoms, at 290.92 eV in r²SCAN, which lie from 290.85 to 290.98)", "eV": {"r²SCAN": -0.55, "HSE06": -0.53, "PBEsol": -0.56}, "initial-state_part_in_r²SCAN_eV": 0.45, "final-state_part_in_r²SCAN_eV": -1.0}], "in_r²SCAN": {"bader_charge_without_and_with_the_hole_e": [0.32, -0.77], "species'_gain_of_bader_electrons_with_the_hole": 0.16, "range_of_the_like_atoms'_initial-state_shifts_from_this_one_eV": [-0.13, 0.18], "correction_for_the_hole's_images_already_included_eV": 3.71}}, {"line": "N 1s", "atom": "N4", "which_is": "N in Hf(NMe2)4, bonded to 2 C and Hf", "atoms_like_it_with_itself": 2, "bond_lengths_ang": {"C": [1.45, 1.45], "Hf": [2.06]}, "height_over_the_clean_face's_outermost_heavy_atom_ang": 2.7, "binding_energy_eV": {"r²SCAN": 402.66, "HSE06": 402.72, "PBEsol": 402.82}, "shifts": [{"from": "free Hf(NMe2)4's N bonded to 2 C and Hf", "eV": {"r²SCAN": -0.3, "HSE06": -0.28, "PBEsol": -0.3}, "initial-state_part_in_r²SCAN_eV": 0.6, "final-state_part_in_r²SCAN_eV": -0.9}], "in_r²SCAN": {"bader_charge_without_and_with_the_hole_e": [-1.3, -1.2], "species'_gain_of_bader_electrons_with_the_hole": 0.16, "range_of_the_like_atoms'_initial-state_shifts_from_this_one_eV": [0.0, 0.09], "correction_for_the_hole's_images_already_included_eV": 3.65}}, {"line": "Hf 4f7/2", "atom": "Hf5", "which_is": "surface Hf bonded to 6 O, and to N of the species", "atoms_like_it_with_itself": 2, "bond_lengths_ang": {"O": [1.99, 2.08, 2.12, 2.13, 2.17, 2.31], "species N": [2.51]}, "height_over_the_clean_face's_outermost_heavy_atom_ang": -1.0, "binding_energy_eV": {"r²SCAN": 21.24, "HSE06": 21.26, "PBEsol": 20.85}, "shifts": [{"from": "the substrate's own line", "eV": {"r²SCAN": -0.16, "HSE06": -0.13, "PBEsol": -0.15}, "initial-state_part_in_r²SCAN_eV": -0.2, "final-state_part_in_r²SCAN_eV": 0.04}], "in_r²SCAN": {"bader_charge_without_and_with_the_hole_e": [2.63, 2.75], "range_of_the_like_atoms'_initial-state_shifts_from_this_one_eV": [0.0, 0.33], "correction_for_the_hole's_images_already_included_eV": 3.27}}, {"line": "O 1s", "atom": "O6", "which_is": "surface O bonded to 2 Hf, and to Hf of the species", "atoms_like_it_with_itself": 1, "bond_lengths_ang": {"Hf": [2.1, 2.11], "species Hf": [2.17]}, "hydrogen_bonds": ["accepted from O, 1.72 Å from the H"], "height_over_the_clean_face's_outermost_heavy_atom_ang": -0.2, "binding_energy_eV": {"r²SCAN": 535.28, "HSE06": 535.3, "PBEsol": 535.39}, "shifts": [{"from": "the substrate's own line", "eV": {"r²SCAN": -0.02, "HSE06": -0.01, "PBEsol": -0.01}, "initial-state_part_in_r²SCAN_eV": -0.05, "final-state_part_in_r²SCAN_eV": 0.03}], "in_r²SCAN": {"bader_charge_without_and_with_the_hole_e": [-1.32, -0.8], "correction_for_the_hole's_images_already_included_eV": 3.33}}, {"line": "O 1s", "atom": "O7", "which_is": "surface O bonded to H and 2 Hf, and to Hf of the species", "atoms_like_it_with_itself": 1, "bond_lengths_ang": {"H": [0.97], "Hf": [2.21, 2.24], "species Hf": [2.38]}, "height_over_the_clean_face's_outermost_heavy_atom_ang": 0.0, "binding_energy_eV": {"r²SCAN": 536.85, "HSE06": 536.87, "PBEsol": 536.83}, "shifts": [{"from": "the substrate's own line", "eV": {"r²SCAN": 1.55, "HSE06": 1.56, "PBEsol": 1.43}, "initial-state_part_in_r²SCAN_eV": 0.74, "final-state_part_in_r²SCAN_eV": 0.81}], "in_r²SCAN": {"bader_charge_without_and_with_the_hole_e": [-1.33, null], "correction_for_the_hole's_images_already_included_eV": 3.36}}], "agreement_of_the_functionals": {"shifts_whose_sign_they_agree_on": 7, "shifts_whose_sign_they_disagree_on": 0, "other_shifts_within_0.1_eV_of_zero_in_one_or_more": 1, "their_mean_span": "0.05 eV, or 10% of the shifts' mean size"}, "clean_face's_top_atoms'_binding_energies_in_r²SCAN_eV": ["O bonded to H and 2 Hf, 0.0 Å deep: 536.45", "Hf bonded to 6 O, 1.2 Å deep: 21.38", "Hf bonded to 7 O, 1.5 Å deep: 21.54", "O bonded to 2 Hf, 0.3 Å deep: 534.67", "O bonded to 3 Hf, 1.7 Å deep: 535.20", "O bonded to 4 Hf, 2.8 Å deep: 535.68", "O bonded to H and 2 Hf, 0.7 Å deep: 536.60"], "structure": {"about": "In Å, with z along the outward normal. The atoms with lines are numbered, and the rest of the species and the slab's nearest atoms follow.", "cell_ang": [[10.179, 0.0, 0.0], [0.0, 10.368, 0.0], [0.0, 0.0, 27.0]], "atoms": ["Hf1 0.00 0.00 0.00", "N2 -2.27 0.37 -0.47", "C3 0.24 2.71 1.44", "N4 -0.16 -1.78 1.02", "Hf5 -3.31 0.04 -2.73", "O6 0.16 1.01 -1.91", "O7 0.70 -1.57 -1.66", "C -3.01 -0.39 0.56", "C -2.52 1.77 -0.07", "H -2.67 -0.14 1.57", "H -4.08 -0.16 0.51", "H -2.89 -1.47 0.44", "H -3.60 1.96 -0.09", "H -1.98 2.47 -0.71", "H -2.20 1.96 0.96", "C -0.35 0.99 2.96", "N 0.01 1.28 1.59", "H -1.20 1.61 3.28", "H -0.65 -0.05 3.08", "H 0.47 1.20 3.66", "H 0.37 3.00 0.40", "H 1.13 3.04 1.99", "H -0.61 3.28 1.83", "C -0.89 -2.96 0.58", "C 0.59 -2.09 2.22", "H -1.40 -2.78 -0.37", "H -1.65 -3.25 1.32", "H -0.22 -3.82 0.42", "H 1.16 -1.22 2.57", "H -0.08 -2.40 3.04", "H 1.30 -2.91 2.05", "C 2.86 1.43 0.07", "N 2.24 0.20 -0.45", "C 3.02 -0.89 0.16", "H 2.29 2.32 -0.19", "H 2.88 1.42 1.17", "H 3.88 1.55 -0.29", "H 2.68 -1.87 -0.16", "H 4.08 -0.81 -0.10", "H 2.95 -0.85 1.26", "H 1.12 -2.29 -1.18", "H -3.62 3.04 -1.27", "H 1.70 2.98 -1.60", "H -0.89 -0.24 -2.48", "O -4.85 1.06 -1.97", "H -3.82 -2.28 -1.15", "O -2.15 1.64 -3.39", "Hf -0.36 2.57 -3.21", "Hf 1.82 0.03 -2.77", "H 4.23 -0.34 -2.16", "O -4.18 -1.62 -1.74", "O -1.44 -0.97 -2.82", "O -3.85 -1.41 -4.25", "Hf -0.29 -2.68 -3.29", "O -4.38 1.09 -4.49", "O 0.97 3.58 -1.79", "O -4.16 3.64 -1.78", "O -1.47 4.25 -2.38", "O 0.46 -4.11 -2.02", "O 3.65 -0.98 -2.63", "O 0.70 1.08 -4.45", "O 1.26 -1.43 -4.21", "H -0.84 4.90 -2.01", "O -6.60 4.21 -2.36"]}, "run_times": ["the ground state of a slab in VASP, in PBEsol and then r²SCAN and then HSE06, with its answer to a field (157 atoms): 2,391 s on 16 vCPUs (Intel Xeon).", "a core hole of a slab in VASP, in PBEsol and then r²SCAN and then HSE06, 7 runs (157 atoms): 1,571 to 1,972 s each on 16 vCPUs (AMD EPYC, Intel Xeon)."]}